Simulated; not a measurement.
{"formula": "Rb4Th2(P2Se6)3", "space_group": "P-1", "property": "point defect", "of": {"defect": "As on Se's site", "site": ["Se", "2i", 0.1105, 0.2711, 0.8271]}, "method": {"name": "HSE06 supercell at one k-point, with the atoms held where r²SCAN+rVV10 left them after a search in PBEsol, and corrected for its size", "program": "VASP 6.6.1, with our DFT code for the band gap and the permittivities, and pydefect 0.10.1 for the correction", "known_error": "Only two deep acceptors' levels were checked, which were 0.06 and 0.13 eV deeper than measured; it binds localised holes less deeply than our study in r²SCAN, by up to 2 eV in the widest gaps."}, "notes": ["VASP then ran HSE06 on four of the defect's structures and on the perfect cell, with the atoms held. Those are the states that were stable in r²SCAN or might become so, and the hybrid hasn't tested any other charge. The valence-band top is the perfect cell's highest level, moved by r²SCAN's step from its k-point to the true top, and the gap of 2.3 eV is HSE06's by our DFT code. These values leave out spin–orbit coupling, which hardly changes the ground state's gap.", "Only the nearest neighbours are listed, so longer bonds may be left out.", "The remaining notes are on the crystal's structure and ground state.", "A measured crystal that otherwise matches it is reported with a distortion to a lower symmetry, which the calculated one lacks.", "The gap in r²SCAN+rVV10 is typically 20 to 30% too narrow, by our tests."], "caution": "Some of these results are doubtful; see the notes after them.", "structure": {"cell": {"a": 10.3, "b": 10.546, "c": 16.693, "alpha": 90.4, "beta": 107.74, "gamma": 91.85}, "sites": [["Rb", "2i", 0.0239, 0.2521, 0.0321], ["Rb", "2i", 0.2585, 0.3186, 0.3705], ["Rb", "2i", 0.296, 0.8296, 0.6522], ["Rb", "2i", 0.4541, 0.7394, 0.9597], ["Th", "2i", 0.1948, 0.7755, 0.2784], ["Th", "2i", 0.2266, 0.2813, 0.6705], ["P", "2i", 0.0444, 0.9579, 0.7739], ["P", "2i", 0.0704, 0.5764, 0.4906], ["P", "2i", 0.2154, 0.085, 0.8512], ["P", "2i", 0.2739, 0.5695, 0.1218], ["P", "2i", 0.4599, 0.4948, 0.2152], ["P", "2i", 0.4911, 0.9285, 0.4466], ["Se", "2i", 0.0053, 0.9419, 0.351], ["Se", "2i", 0.0126, 0.2454, 0.4858], ["Se", "2i", 0.0313, 0.5647, 0.3518], ["Se", "2i", 0.0996, 0.7644, 0.7789], ["Se", "2i", 0.1105, 0.2711, 0.8271], ["Se", "2i", 0.1139, 0.0019, 0.1673], ["Se", "2i", 0.1237, 0.5171, 0.1871], ["Se", "2i", 0.2448, 0.4886, 0.0001], ["Se", "2i", 0.2734, 0.0296, 0.9793], ["Se", "2i", 0.2725, 0.5155, 0.5657], ["Se", "2i", 0.2945, 0.1129, 0.5379], ["Se", "2i", 0.2959, 0.7768, 0.1279], ["Se", "2i", 0.3574, 0.4507, 0.8195], ["Se", "2i", 0.3692, 0.7668, 0.4687], ["Se", "2i", 0.3741, 0.0831, 0.7886], ["Se", "2i", 0.3789, 0.0112, 0.3269], ["Se", "2i", 0.4181, 0.2947, 0.2186], ["Se", "2i", 0.468, 0.6175, 0.3277]], "relaxed_in": "r²SCAN+rVV10", "starting_structure": "a measured one from the Crystallography Open Database"}, "values": {"host_band_gap_eV": 2.33, "stable_charges": [1, -1], "further_charges_may_be_stable": true, "transition_levels": [{"charges": "+1/-1", "above_valence_band_eV": 1.01, "below_conduction_band_eV": 1.32}]}, "ground_state": {"method": "r²SCAN+rVV10", "program": "our DFT code", "energy_above_hull_meV_per_atom": 0, "magnetic_order": "none"}, "notes_on_the_results": {"notes": ["Charges from +1 to −1 were calculated, in a supercell of 60 atoms whose images lie 10.3 Å apart. There, at one mean-value k-point, away from Γ, VASP relaxed twelve defect structures with PBEsol, and then, with r²SCAN+rVV10, the best at each charge that the defect held. A relaxation stops, often at its first step in the second functional, once it is predicted to gain under 4 meV more in the first or 8 meV in the second, and that gain is counted. One that runs out of steps may have up to 50 meV left. The size correction (after Kumagai and Oba) uses a static permittivity of 9.2 to 11.9 by axis. Of three sites it is on the one that is lowest at a charge of −1, by 0.12 and 0.56 eV in PBEsol. Its other charges were started only there, and on another site its levels may differ. Of the 36 sites that Se has, only three were calculated.", "As the Fermi level rises through the gap, the defect's charge goes from +1 to −1. (+1/−1) lies 1.01 eV above the valence-band top and 1.32 eV below the conduction-band bottom. It takes more than one electron at once, but there the charge 0 lies 0.01 eV higher, so near that a negative U isn't shown.", "Counting from the valence-band top, the study from r²SCAN+rVV10's energies, in the same gap, has (+1/0) at 0.83 eV; (0/−1) at 1.02 eV. That study's energy at a charge of 0 isn't plain r²SCAN's, whose self-interaction tends to spread a carrier. The trapped hole's energy is taken from its orbital, as calculated in the same structure without that carrier.", "At a charge of −1, it has 1 P at 2.26 Å, where Se had 1 P at 2.25 Å. At a charge of +1, it has 1 P at 2.34 Å and 1 Se at 2.58 Å, where Se had 1 P at 2.25 Å, and lies 0.3 Å off the site, and one Se atom has moved 1.0 Å towards the defect's site.", "With self-interaction taken out, the study in r²SCAN traps a hole 1.02 eV from the valence-band top, at a charge of 0. Methods can differ by half an eV or more on such a carrier, even on one structure.", "Much of the conduction-band bottom lies on Th, whose 5f levels r²SCAN+rVV10 misplaces, so the defect's levels are less sure than usual.", "The remaining notes are on the crystal's structure and ground state.", "The crystal's relaxation began in space group P1 with 60 atoms in the primitive cell, and ended within 0.03 Å of the higher symmetry of space group P-1."]}, "run_times": {"this_property": ["Our DFT code, r²SCAN single point (60 atoms, 9 k-points): 5 s on one H100 GPU.", "Our DFT code, r²SCAN single point (60 atoms, 24 k-points): 73 s on 16 vCPUs (Intel Xeon).", "Our DFT code, r²SCAN single point with band energies, 4 runs (60 atoms): from 32 s (12 k-points, bands at 4 k-points) to 3.4 min (9 k-points, bands at 15 k-points) on 16 vCPUs (AMD EPYC), summing to 7.5 min.", "Our DFT code, HSE06 single point with band energies (60 atoms, 4 k-points, bands at 3 k-points): 37 min on 32 vCPUs (AMD EPYC).", "Our DFT code, r²SCAN DFPT Γ-point phonons, permittivity and Born charges with their ground state (60 atoms, 12 k-points, further k-points of its own for the field's response): 35 s on one H100 GPU.", "pydefect, finite-size charge corrections, 32 runs: 2 to 3 s each on 4 vCPUs (AMD EPYC), summing to 76 s.", "Its runs, timed or not, include those on the perfect crystal, and the semilocal search for the defect's structures."]}}